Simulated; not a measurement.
{"formula": "InGaN2", "space_group": "I-42d", "property": "lattice thermal conductivity", "of": {"temperature_K": 600}, "method": {"name": "the phonons' Boltzmann equation with three-phonon, four-phonon and isotope scattering, and wave-like tunnelling between branches, on forces from r²SCAN", "program": "The DFT code, phono3py 4.13 and FourPhonon 1.3, with our own scripts for the force constants", "known_error": "In our test of r²SCAN near 300 K on 44 crystals that are bonded in three dimensions, it lay typically 13% above single crystals' measured values and 50% above polycrystals', and one in ten was off by a factor of 2."}, "notes": ["In and Ga are ordered here on sites with like surroundings, over which a real sample may mix them at random. The conductivity is the ordered model's. Scattering by disorder is left out, so the disordered alloy's may be several times lower, above all where it mixes unlike masses.", "The conductivity is a mean over directions, for the perfect lattice as it is at 0 K, whether or not that survives to this temperature.", "The force constants were fitted to the forces in 140 randomly displaced supercells, with Born charges found by perturbation theory with r²SCAN.", "The strongest bonds set the cubic forces' share, which says little of a loosely held atom.", "The carriers' medians are weighted by the heat that each mode carries, and that of the free path needn't be the product of the other two. These medians follow whichever modes still carry the heat, so more scattering can raise them.", "Branches are counted from the lowest at each wavevector.", "The phonons' mesh has 1,210 wavevectors, and a listed mode's share of the heat is that of all its equivalent wavevectors together. The modes nearest Γ also stand for the longer waves that the mesh misses, so their shares, and those of the lowest frequencies, depend on the mesh.", "Tunnelling between branches is in the conductivity, and is left out of the shares of the heat and of the medians.", "The grains' walls are taken to scatter every phonon.", "Wavevectors q are in the reciprocal axes of the conventional cell."], "values": {"conductivity_W_per_m_K": 27, "conductivity_by_axis_W_per_m_K": {"a": 27, "b": 27, "c": 26}, "isotopically_pure_conductivity_W_per_m_K": 27, "conductivity_in_100_nm_grains_W_per_m_K": 14, "frequency_below_which_heat_is_carried_in_100_nm_grains_cm-1": {"50%": 109, "90%": 216}, "percent_of_heat_by_the_lowest_three_branches_in_100_nm_grains": 55, "lattice_thermal_diffusivity_mm2_per_s": 9.4, "isochoric_heat_capacity_MJ_per_m3_K": 2.86, "heat_carriers": {"median_free_path_nm": 81, "median_speed_km_per_s": 3.3, "median_lifetime_ps": 25, "percent_of_heat_capacity_that_carries_half_the_heat": 1.5}, "frequency_below_which_heat_is_carried_cm-1": {"50%": 83, "90%": 196}, "percent_of_heat_by_frequency_cm-1": {"0 to 25": 6, "25 to 50": 18, "50 to 75": 20, "75 to 100": 20, "100 to 125": 9, "125 to 150": 6, "150 to 175": 5, "175 to 200": 7, "200 to 225": 6, "over 225": 4}, "percent_of_heat_by_branch": {"1": 25, "2": 24, "3": 23, "4": 2, "5": 4, "6": 3, "7 to 24": 19}, "modes_that_carry_the_most_heat": [{"branch": 1, "at": "q = (1/11, 0, 0)", "equivalent_wavevectors": 4, "frequency_cm-1": 24, "speed_km_per_s": 3.8, "lifetime_ps": 360, "percent_of_heat": 4.4}, {"branch": 3, "at": "q = (1/11, 0, 1/5)", "equivalent_wavevectors": 8, "frequency_cm-1": 62, "speed_km_per_s": 6.2, "lifetime_ps": 58, "percent_of_heat": 3.5}, {"branch": 3, "at": "q = (1/11, 0, 0)", "equivalent_wavevectors": 4, "frequency_cm-1": 38, "speed_km_per_s": 5.9, "lifetime_ps": 110, "percent_of_heat": 3.3}, {"branch": 3, "at": "q = (1/11, 1/11, 0)", "equivalent_wavevectors": 4, "frequency_cm-1": 58, "speed_km_per_s": 6.3, "lifetime_ps": 82, "percent_of_heat": 2.4}, {"branch": 2, "at": "q = (1/11, 0, 0)", "equivalent_wavevectors": 4, "frequency_cm-1": 26, "speed_km_per_s": 3.9, "lifetime_ps": 180, "percent_of_heat": 2.2}, {"branch": 3, "at": "q = (2/11, 1/11, 1/5)", "equivalent_wavevectors": 16, "frequency_cm-1": 103, "speed_km_per_s": 5.6, "lifetime_ps": 24, "percent_of_heat": 1.8}, {"branch": 3, "at": "q = (1/11, 1/11, 1/5)", "equivalent_wavevectors": 8, "frequency_cm-1": 80, "speed_km_per_s": 6.5, "lifetime_ps": 28, "percent_of_heat": 1.6}, {"branch": 3, "at": "q = (2/11, 1/11, 0)", "equivalent_wavevectors": 8, "frequency_cm-1": 87, "speed_km_per_s": 5.8, "lifetime_ps": 40, "percent_of_heat": 1.6}], "heat_capacity_weighted_anharmonic_linewidth_percent_of_frequency": 0.67, "cubic_forces_at_classical_thermal_displacements_percent_of_harmonic": 22, "four_phonon_percent_of_heat_carrying_phonons_scattering": 10, "tunnelling_percent_of_conductivity": 1}, "structure": {"cell": {"a": 4.771, "c": 9.364}, "sites": [["In", "4a", 0, 0, 0], ["Ga", "4b", 0, 0, 0.5], ["N", "8d", 0.2863, 0.25, 0.125]], "relaxed_in": "r²SCAN", "starting_structure": "a calculated one from the Alexandria database"}, "ground_state": {"method": "r²SCAN", "program": "dft", "energy_above_hull_meV_per_atom": 33, "magnetic_order": "none"}, "notes_on_the_results": {"notes": ["The conductivity would be 12% higher without four-phonon scattering, and 1% lower in the relaxation-time approximation.", "Our own correction for the longest sound waves, which phono3py's mesh samples poorly, gives 10% of the conductivity.", "By the fitted force constants, the lowest optical mode at Γ is 142 cm⁻¹, moving the atoms mostly perpendicular to c, with 84% of its kinetic energy on In and 10% on Ga; and the lowest mode of the waves that double the cell, at q = (1/2, 1/2, 0), is 92 cm⁻¹, with 84% of its kinetic energy on In.", "A separate calculation of its harmonic spectrum, by frozen waves, found no imaginary mode at its own wavevectors.", "The remaining notes are on the crystal's structure and ground state.", "At its size, the gap in r²SCAN is typically 20 to 40% too narrow, by our tests, and can be under half the real one."]}, "run_times": {"this_property": ["Drawing of randomly displaced supercells: 1 s on 4 vCPUs (AMD EPYC).", "r²SCAN single point, 134 runs: from 9 s (24 atoms, 18 k-points) to 27 s (40 atoms, 12 k-points) on 4 vCPUs (AMD EPYC), summing to 38 min.", "r²SCAN single point, 10 runs: from 9 s (24 atoms, 48 k-points) to 14 s (40 atoms, 36 k-points) on 16 vCPUs (AMD EPYC), summing to 1.8 min.", "r²SCAN DFPT permittivity and Born charges with their ground state (8 atoms, 400 k-points, further k-points of its own for the field's response): 96 s on 4 vCPUs (AMD EPYC 7R13).", "phono3py and FourPhonon, phonon Boltzmann transport with three-phonon scattering and randomly sampled four-phonon processes, after a fit of force constants to given forces (8 atoms, 1,210 three-phonon q-points): 2.2 min on 16 vCPUs (AMD EPYC).", "Together these used 3.7 vCPU-hours."]}}